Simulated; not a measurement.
{"series": "recombinative desorption, as the reaction changes (crystal: Si; face: (001)-2×1; cover of the other sites: H; site: neighbouring atoms of two dimers in one row; a guest atom: with one P atom in the nearest like top site that isn't bonded to the site)", "what_changes": "the reaction", "about": "These values are gathered from the members' own records, and the series may have further members that aren't given here. A pair of members is compared in the methods that have both. The methods disagree on it if two put it in opposite orders, each by more than any stated margin, and it's otherwise too close to tell if one is within that margin. Signs are counted likewise. A percentage is null where the mean size is within the margin. Agreement between methods doesn't show that they're right.", "quantities": [{"quantity": "the barrier from the lowest earlier minimum on the surface to the saddle, in eV", "methods_and_checks": ["Plane-wave PAW DFT on slabs in the DFT code, with no zero-point terms. A learned potential proposed the structures, r²SCAN+rVV10 converged them, and any other method is a single point on those. This sort of step missed our check against measurements. Against 6 measured barriers to the desorption of H₂ from Si, Ge and diamond, and of HCl and HBr from Ge, with zero-point terms added and the lowest of our mechanisms for each, r²SCAN+rVV10 was off by 0.33 eV on average (15% of their mean size), and too high in 4. On the same structures the error was 0.34 eV (15%) in HSE06-D3(BJ), 0.43 eV (19%) in rev-vdW-DF2, 0.49 eV (21%) in RPBE. Of 8 differences over 0.3 eV between those cases, r²SCAN+rVV10 had the right sign in 8, and was off by 0.63 eV (39%) on average. Most of the references rest on desorption peaks with an assumed prefactor, and are uncertain by about 15%. The largest misses, on diamond, are each for one mechanism. RPBE has no dispersion term, so can put a state that dispersion binds, as it does a large adsorbed molecule, far too high. The methods' agreement is therefore also counted without it."], "members": [{"member": "Cl* + H* → HCl(g), at neighbouring atoms of two dimers in one row (Si–Cl and Si–H)", "note": "Its own record lists a doubt.", "r²SCAN+rVV10": 2.98, "HSE06-D3(BJ)": 2.96, "rev-vdW-DF2": 2.74, "RPBE": 2.7}, {"member": "H* + H* → H₂(g), at neighbouring atoms of two dimers in one row (Si–H and Si–H)", "r²SCAN+rVV10": 2.34, "HSE06-D3(BJ)": 2.32, "rev-vdW-DF2": 2.09, "RPBE": 2.14, "ωB97M-V": 2.85}], "agreement": {"margin": 0.03, "all methods but RPBE": {"on_each_member's_sign": {"agree": 2, "disagree": 0}, "on_each_pair's_order": {"agree": 1, "disagree": 0}}, "all methods": {"on_each_member's_sign": {"agree": 2, "disagree": 0}, "on_each_pair's_order": {"agree": 1, "disagree": 0}}, "HSE06-D3(BJ) against r²SCAN+rVV10": {"on_each_member's_sign": {"agree": 2, "disagree": 0}, "on_each_pair's_order": {"agree": 1, "disagree": 0}, "mean_difference": -0.02, "mean_absolute_difference_as_percent_of_the_mean_size": 0.8, "mean_absolute_difference_in_changes_between_members_as_percent_of_their_mean_size": 0.0}, "rev-vdW-DF2 against r²SCAN+rVV10": {"on_each_member's_sign": {"agree": 2, "disagree": 0}, "on_each_pair's_order": {"agree": 1, "disagree": 0}, "mean_difference": -0.245, "mean_absolute_difference_as_percent_of_the_mean_size": 9.2, "mean_absolute_difference_in_changes_between_members_as_percent_of_their_mean_size": 1.6}, "RPBE against r²SCAN+rVV10": {"on_each_member's_sign": {"agree": 2, "disagree": 0}, "on_each_pair's_order": {"agree": 1, "disagree": 0}, "mean_difference": -0.24, "mean_absolute_difference_as_percent_of_the_mean_size": 9.0, "mean_absolute_difference_in_changes_between_members_as_percent_of_their_mean_size": 12.5}}}, {"quantity": "the largest rise on the whole way from the reactants to the products, any desorption included, in eV", "methods_and_checks": ["Plane-wave PAW DFT on slabs in the DFT code, with no zero-point terms. A learned potential proposed the structures, r²SCAN+rVV10 converged them, and any other method is a single point on those. This sort of step missed our check against measurements. Against 6 measured barriers to the desorption of H₂ from Si, Ge and diamond, and of HCl and HBr from Ge, with zero-point terms added and the lowest of our mechanisms for each, r²SCAN+rVV10 was off by 0.33 eV on average (15% of their mean size), and too high in 4. On the same structures the error was 0.34 eV (15%) in HSE06-D3(BJ), 0.43 eV (19%) in rev-vdW-DF2, 0.49 eV (21%) in RPBE. Of 8 differences over 0.3 eV between those cases, r²SCAN+rVV10 had the right sign in 8, and was off by 0.63 eV (39%) on average. Most of the references rest on desorption peaks with an assumed prefactor, and are uncertain by about 15%. The largest misses, on diamond, are each for one mechanism. RPBE has no dispersion term, so can put a state that dispersion binds, as it does a large adsorbed molecule, far too high. The methods' agreement is therefore also counted without it."], "members": [{"member": "Cl* + H* → HCl(g), at neighbouring atoms of two dimers in one row (Si–Cl and Si–H)", "note": "Its own record lists a doubt.", "r²SCAN+rVV10": 3.14, "HSE06-D3(BJ)": 3.13, "rev-vdW-DF2": 3.08, "RPBE": 2.83}, {"member": "H* + H* → H₂(g), at neighbouring atoms of two dimers in one row (Si–H and Si–H)", "r²SCAN+rVV10": 2.34, "HSE06-D3(BJ)": 2.32, "rev-vdW-DF2": 2.24, "RPBE": 2.14, "ωB97M-V": 2.85}], "agreement": {"margin": 0.03, "all methods but RPBE": {"on_each_member's_sign": {"agree": 2, "disagree": 0}, "on_each_pair's_order": {"agree": 1, "disagree": 0}}, "all methods": {"on_each_member's_sign": {"agree": 2, "disagree": 0}, "on_each_pair's_order": {"agree": 1, "disagree": 0}}, "HSE06-D3(BJ) against r²SCAN+rVV10": {"on_each_member's_sign": {"agree": 2, "disagree": 0}, "on_each_pair's_order": {"agree": 1, "disagree": 0}, "mean_difference": -0.015, "mean_absolute_difference_as_percent_of_the_mean_size": 0.5, "mean_absolute_difference_in_changes_between_members_as_percent_of_their_mean_size": 1.2}, "rev-vdW-DF2 against r²SCAN+rVV10": {"on_each_member's_sign": {"agree": 2, "disagree": 0}, "on_each_pair's_order": {"agree": 1, "disagree": 0}, "mean_difference": -0.08, "mean_absolute_difference_as_percent_of_the_mean_size": 2.9, "mean_absolute_difference_in_changes_between_members_as_percent_of_their_mean_size": 5.0}, "RPBE against r²SCAN+rVV10": {"on_each_member's_sign": {"agree": 2, "disagree": 0}, "on_each_pair's_order": {"agree": 1, "disagree": 0}, "mean_difference": -0.255, "mean_absolute_difference_as_percent_of_the_mean_size": 9.3, "mean_absolute_difference_in_changes_between_members_as_percent_of_their_mean_size": 13.8}}}, {"quantity": "the reaction energy, in eV", "methods_and_checks": ["Plane-wave PAW DFT on slabs in the DFT code, with no zero-point terms. A learned potential proposed the structures, r²SCAN+rVV10 converged them, and any other method is a single point on those. This sort of step missed our check against measurements. Against 6 measured barriers to the desorption of H₂ from Si, Ge and diamond, and of HCl and HBr from Ge, with zero-point terms added and the lowest of our mechanisms for each, r²SCAN+rVV10 was off by 0.33 eV on average (15% of their mean size), and too high in 4. On the same structures the error was 0.34 eV (15%) in HSE06-D3(BJ), 0.43 eV (19%) in rev-vdW-DF2, 0.49 eV (21%) in RPBE. Of 8 differences over 0.3 eV between those cases, r²SCAN+rVV10 had the right sign in 8, and was off by 0.63 eV (39%) on average. Most of the references rest on desorption peaks with an assumed prefactor, and are uncertain by about 15%. The largest misses, on diamond, are each for one mechanism. RPBE has no dispersion term, so can put a state that dispersion binds, as it does a large adsorbed molecule, far too high. The methods' agreement is therefore also counted without it."], "members": [{"member": "Cl* + H* → HCl(g), at neighbouring atoms of two dimers in one row (Si–Cl and Si–H)", "note": "Its own record lists a doubt.", "r²SCAN+rVV10": 3.14, "HSE06-D3(BJ)": 3.13, "rev-vdW-DF2": 3.08, "RPBE": 2.73}, {"member": "H* + H* → H₂(g), at neighbouring atoms of two dimers in one row (Si–H and Si–H)", "r²SCAN+rVV10": 2.3, "HSE06-D3(BJ)": 2.32, "rev-vdW-DF2": 2.24, "RPBE": 2.09, "ωB97M-V": 2.7}], "agreement": {"margin": 0.03, "all methods but RPBE": {"on_each_member's_sign": {"agree": 2, "disagree": 0}, "on_each_pair's_order": {"agree": 1, "disagree": 0}}, "all methods": {"on_each_member's_sign": {"agree": 2, "disagree": 0}, "on_each_pair's_order": {"agree": 1, "disagree": 0}}, "HSE06-D3(BJ) against r²SCAN+rVV10": {"on_each_member's_sign": {"agree": 2, "disagree": 0}, "on_each_pair's_order": {"agree": 1, "disagree": 0}, "mean_difference": 0.005, "mean_absolute_difference_as_percent_of_the_mean_size": 0.6, "mean_absolute_difference_in_changes_between_members_as_percent_of_their_mean_size": 3.6}, "rev-vdW-DF2 against r²SCAN+rVV10": {"on_each_member's_sign": {"agree": 2, "disagree": 0}, "on_each_pair's_order": {"agree": 1, "disagree": 0}, "mean_difference": -0.06, "mean_absolute_difference_as_percent_of_the_mean_size": 2.2, "mean_absolute_difference_in_changes_between_members_as_percent_of_their_mean_size": 0.0}, "RPBE against r²SCAN+rVV10": {"on_each_member's_sign": {"agree": 2, "disagree": 0}, "on_each_pair's_order": {"agree": 1, "disagree": 0}, "mean_difference": -0.31, "mean_absolute_difference_as_percent_of_the_mean_size": 11.4, "mean_absolute_difference_in_changes_between_members_as_percent_of_their_mean_size": 23.8}}}]}